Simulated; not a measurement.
{"formula": "Na5Cu3HAs4O16", "space_group": "P-1", "property": "orbital make-up of the electronic states", "method": {"name": "r²SCAN+U (U = 3 eV on Cu), with Löwdin's projections of the states", "program": "our DFT code", "known_error": "In our tests on eleven compounds of Cr to Ni, VASP's U, which acts on other orbitals than our DFT code's, gave the d states 1 to 9 points more of the valence edge, in one made the lowest empty state another band's, and moved the d states' centre up by up to 0.4 eV and the anion's p down by up to 0.6 in the five where those were compared, while another choice of orbitals often changes a share by 10 to 60% of itself."}, "notes": ["Our DFT code projects the states on free atoms' orbitals, made orthogonal by Löwdin's method, and our own script averages over energy, so counts and shares are approximate.", "A shell's centre is the mean energy of the middle 80% of its filled states, over all its element's atoms, and its marks are the means around their 10% and 90% points. Its count includes its share of the bonds, so a formally empty shell has one too.", "What a shell has below the lowest energy that is counted, as in the 2s bands of N, O and F, is left out, so its count can be short.", "Energies are from the valence-band top, and states are counted down to −12 eV, or −17 for As 4s. A shell may have gaps between its marks, so its centre is a mean and needn't be a level. Weight in a distant band can pull a mark far out, and the centre too.", "The U lowers the filled states of the shell that it acts on and raises the empty ones, so these figures depend on its size.", "The shares of the highest filled and the lowest empty state are means over any states that are degenerate with them. Those within 0.3 eV can differ, since a flatter band nearby can outweigh that state.", "The rest of the states lies in shells that aren't named, such as most elements' outer s, or in no orbital, as between the atoms. Most metals' empty p shells aren't projected on, so their neighbours' counts and shares take in part of that weight.", "The remaining notes are on the crystal's structure and ground state.", "In our tests on ten oxides and oxychlorides of divalent Cu, the gap in r²SCAN with a U missed measured ones by 0.4 eV on average, and was from 1.0 too narrow to 0.4 too wide.", "r²SCAN+U can choose the wrong magnetic order, or give one to a crystal that really has none."], "caution": "The crystal's structure or ground state is in some doubt; see the notes after the results.", "structure": {"cell": {"a": 5.277, "b": 8.518, "c": 9.288, "alpha": 63.7, "beta": 89.7, "gamma": 74.74}, "sites": [["Na", "1a", 0, 0, 0], ["Na", "2i", 0.2977, 0.4503, 0.2652], ["Na", "2i", 0.3425, 0.3557, 0.6378], ["Cu", "1f", 0.5, 0, 0.5], ["Cu", "2i", 0.1718, 0.7469, 0.7939], ["H", "1d", 0.5, 0, 0], ["As", "2i", 0.067, 0.8221, 0.4242], ["As", "2i", 0.2574, 0.3097, 0.9776], ["O", "2i", 0.0292, 0.0075, 0.2452], ["O", "2i", 0.0722, 0.6635, 0.0118], ["O", "2i", 0.215, 0.6344, 0.4051], ["O", "2i", 0.2259, 0.2009, 0.5028], ["O", "2i", 0.2618, 0.8384, 0.5632], ["O", "2i", 0.2828, 0.499, 0.8103], ["O", "2i", 0.3565, 0.1478, 0.9099], ["O", "2i", 0.4244, 0.253, 0.1527]], "relaxed_in": "r²SCAN+U (U = 3 eV on Cu)", "starting_structure": "a calculated one from the Materials Project"}, "values": {"filled_shells": {"Cu 3d": {"electrons_per_atom": 9.2, "centre_eV": -3.12, "lower_mark_eV": -5.3, "upper_mark_eV": -1.1}, "H 1s": {"electrons_per_atom": 0.4, "centre_eV": -7.21, "lower_mark_eV": -9.1, "upper_mark_eV": -4.5}, "As 4s": {"electrons_per_atom": 0.5, "centre_eV": -8.58, "lower_mark_eV": -9.0, "upper_mark_eV": -6.4}, "As 4p": {"electrons_per_atom": 1.2, "centre_eV": -4.73, "lower_mark_eV": -6.2, "upper_mark_eV": -2.5}, "O 2p": {"electrons_per_atom": 5.1, "centre_eV": -2.57, "lower_mark_eV": -6.1, "upper_mark_eV": -0.7}}, "shares_within_0.3_eV_of_the_valence_band_top_percent": {"O 2p": 71, "Cu 3d": 25, "As 4p": 1, "the rest": 3}, "shares_within_0.3_eV_of_the_conduction_band_bottom_percent": {"Cu 3d": 67, "O 2p": 26, "As 4p": 1, "As 4s": 1, "the rest": 6}, "shares_of_the_highest_filled_state_percent": {"O 2p": 70, "Cu 3d": 27, "the rest": 3}, "shares_of_the_lowest_empty_state_percent": {"Cu 3d": 67, "O 2p": 25, "As 4p": 1, "As 4s": 1, "the rest": 6}}, "ground_state": {"method": "r²SCAN+U", "program": "our DFT code", "energy_above_hull_meV_per_atom": 0, "magnetic_order": "antiferromagnetic"}, "notes_on_the_results": {"notes": ["The remaining notes are on the crystal's structure and ground state.", "The electrons with a U may settle in several states, and this is the lowest that a search found in this cell."]}, "run_times": {"this_property": ["Our DFT code, r²SCAN+U single point with density of states (58 atoms, 36 k-points, 336-point k-mesh for the density of states, spin-polarised): 11 min on 16 vCPUs (Intel Xeon)."]}}